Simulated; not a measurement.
{"formula": "K2Cu(CO3)(PO4)", "space_group": "P-1", "property": "Bader charges", "method": {"name": "r²SCAN, with Bader's analysis of the density", "program": "our DFT code", "known_error": "In our tests on over 100 crystals, our DFT code's and VASP's mean charges of an element differed by 0.01 e in the median, and by about 0.3 e at most, in perchlorates, where our DFT code's match a calculation with all the electrons."}, "notes": ["Sites are numbered by element in the order of the structure's list, and are given only where an element's atoms differ by 0.05 e or more.", "A Bader charge is not an oxidation state: in a salt it's usually smaller, and in an alloy it also counts how the atoms share the space.", "Our own script averages the atoms' charges, and gives any maximum of the density on a bond between two like atoms of a non-metal or metalloid to those atoms.", "The remaining notes are on the crystal's structure and ground state.", "In our tests on oxides and fluorides of Cu or Ag that is beyond divalent, the gap in r²SCAN was typically 45 to 65% narrower than HSE06's, which may itself be too wide."], "values": {"mean_charges_e": {"K": 0.89, "Cu": 1.33, "C": 2.37, "P": 3.84, "O": -1.33}, "charges_of_unlike_sites_e": {"O1": -1.09, "O2": -1.37, "O3": -1.26, "O4": -1.53, "O5": -1.57, "O6": -1.39, "O7": -1.1}, "mean_basin_volumes_Å3": {"K": 19.3, "Cu": 10.2, "C": 3.4, "P": 2.9, "O": 16.4}}, "structure": {"cell": {"a": 5.014, "b": 8.758, "c": 8.286, "alpha": 94.31, "beta": 90.96, "gamma": 92.36}, "sites": [["K", "2i", 0.2365, 0.1992, 0.0206], ["K", "2i", 0.2399, 0.3063, 0.4782], ["Cu", "2i", 0.3071, 0.6406, 0.2106], ["C", "2i", 0.2335, 0.8956, 0.2761], ["P", "2i", 0.2115, 0.5805, 0.7913], ["O", "2i", 0.0509, 0.7825, 0.2651], ["O", "2i", 0.0995, 0.4628, 0.1939], ["O", "2i", 0.1875, 0.0315, 0.295], ["O", "2i", 0.2623, 0.7121, 0.9198], ["O", "2i", 0.2681, 0.6159, 0.6191], ["O", "2i", 0.3631, 0.4359, 0.8351], ["O", "2i", 0.4685, 0.8379, 0.257]], "relaxed_in": "r²SCAN", "starting_structure": "a calculated one from the Alexandria database"}, "ground_state": {"method": "r²SCAN", "program": "our DFT code", "energy_above_hull_meV_per_atom": 40, "magnetic_order": "none"}, "notes_on_the_results": {"notes": ["The basins leave out 6% of the cell, where the density is under 0.001 electrons per bohr³."]}, "run_times": {"this_property": ["Our DFT code, r²SCAN single point with Bader charges (24 atoms, 120 k-points): 35 s on 16 vCPUs (Intel Xeon)."]}}